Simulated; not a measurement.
{"formula": "BaNiSbH2", "space_group": "P6_3/mmc", "property": "orbital make-up of the electronic states", "method": {"name": "r²SCAN, with Löwdin's projections of the states", "program": "our DFT code", "known_error": "In our tests on 61 crystals, our DFT code and VASP agreed within 0.05 eV on a centre and 1 point on a share nine times in ten, but another choice of orbitals often changes a share by 10 to 60% of itself, and typically moves a centre by 0.1 eV, or by 0.3 for an early metal's d and 0.7 for a metal's p."}, "notes": ["Our DFT code projects the states on free atoms' orbitals, made orthogonal by Löwdin's method, and our own script averages over energy, so counts and shares are approximate.", "A shell's centre is the mean energy of the middle 80% of its filled states, over all its element's atoms, and its marks are the means around their 10% and 90% points. Its count includes its share of the bonds, so a formally empty shell has one too.", "Energies are from the Fermi level, and states are counted down to −12 eV, or −17 for Ba 5p, Sb 5s and Sb 5p. A shell may have gaps between its marks, so its centre is a mean and needn't be a level. Weight in a distant band can pull a mark far out, and the centre too.", "Densities of states are of both spins, and are converged to about 5%, except beside narrow peaks and in dips. Those at the Fermi level are averaged over about 0.1 eV, so beside a steep edge they take in its tail.", "The rest of the states lies in shells that aren't named, such as most elements' outer s, or in no orbital, as between the atoms. Most metals' empty p shells aren't projected on, so their neighbours' counts and shares take in part of that weight.", "The empty d shell of Ba is projected on for the shares, and not for the counts.", "The d shell of Ba is wide enough to take in part of the neighbours' states, so its weight at the Fermi level can be too high.", "These states are calculated without spin–orbit coupling, which would split Ba 5p and Sb 5p."], "values": {"filled_shells": {"Ba 5p": {"electrons_per_atom": 6.0, "centre_eV": -13.07, "lower_mark_eV": -13.4, "upper_mark_eV": -11.9}, "Ni 3d": {"electrons_per_atom": 8.9, "centre_eV": -2.05, "lower_mark_eV": -3.5, "upper_mark_eV": -0.8}, "Sb 5s": {"electrons_per_atom": 1.8, "centre_eV": -9.09, "lower_mark_eV": -10.0, "upper_mark_eV": -6.3}, "Sb 5p": {"electrons_per_atom": 4.1, "centre_eV": -2.2, "lower_mark_eV": -4.6, "upper_mark_eV": -0.4}, "H 1s": {"electrons_per_atom": 1.3, "centre_eV": -4.43, "lower_mark_eV": -6.0, "upper_mark_eV": -3.0}}, "states_at_the_fermi_level_per_eV_per_atom": 0.32, "mean_states_per_eV_per_atom_in_ranges_from_the_fermi_level": {"−1.5 to 0 eV": 0.55, "−0.3 to 0 eV": 0.39, "0 to 0.3 eV": 0.29, "0 to 1.5 eV": 0.23}, "shares_at_the_fermi_level_percent": {"Sb 5p": 45, "Ni 3d": 30, "Ba 5d": 14, "H 1s": 5, "Sb 5s": 1, "the rest": 5}, "states_at_the_fermi_level_per_eV_per_atom_of_its_element": {"Ba 5d": 0.22, "Ni 3d": 0.48, "Sb 5s": 0.016, "Sb 5p": 0.73, "H 1s": 0.044}}, "structure": {"cell": {"a": 4.489, "c": 9.857}, "sites": [["Ba", "2a", 0, 0, 0], ["Ni", "2c", "1/3", "2/3", 0.25], ["Sb", "2d", "1/3", "2/3", 0.75], ["H", "4f", "1/3", "2/3", 0.0942]], "relaxed_in": "r²SCAN", "starting_structure": "a calculated one, made by putting other elements into a structure from the Materials Project or the Crystallography Open Database and relaxing it with the learned potential PET-OMat"}, "ground_state": {"method": "r²SCAN", "program": "our DFT code", "energy_above_hull_meV_per_atom": 0, "magnetic_order": "none"}, "notes_on_the_results": {"notes": ["Within 1.5 eV of the Fermi level the density of states, per eV and atom and averaged over about 0.1 eV, is highest (0.82) at −0.70 eV. It stays above half of that from −1.73 to −0.23 eV, which reaches beyond those 1.5 eV. Within 1.5 eV of the Fermi level it is lowest (0.16) at +0.65 eV."]}, "run_times": {"this_property": ["Our DFT code, r²SCAN single point with density of states, 2 runs (10 atoms, 324 k-points, 2,023-point k-mesh for the density of states): 9 to 12 s each on 16 vCPUs (Intel Xeon).", "Of these, the runs added for the analysis of the shells (methods run: r²SCAN) used 3.2 vCPU-minutes.", "Of these, the runs added for the analysis of the Fermi level (methods run: r²SCAN) used 2.4 vCPU-minutes.", "A calculation may also rest on runs that weren't added for it."]}}